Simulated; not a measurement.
{"formula": "Sr3In3Ga2", "space_group": "Cmcm", "property": "electric field gradients and quadrupole couplings", "method": {"name": "r²SCAN", "program": "dft", "known_error": "In our tests on 74 crystals, 83 quadrupole couplings of various elements lay typically 10% from the measured ones, and within 25% four times in five, though small ones can be far off."}, "notes": ["The gradients are for atoms at rest. Vzz is the tensor's principal value of largest size. A coupling is the size of eQVzz/h, for the isotope's tabulated quadrupole moment Q (Stone, IAEA, INDC(NDS)-0833, 2021). A site's number counts its element's sites in the structure's order.", "Spin–orbit coupling is left out, which can move the gradients at and beside In. In our tests it moved some heavy elements' by next to nothing, and Bi's in Bi₂Se₃ by over half."], "caution": "Some of these results are doubtful; see the notes after them.", "structure": {"cell": {"a": 4.798, "b": 11.684, "c": 16.451}, "sites": [["Sr", "4c", 0, 0.134, 0.25], ["Sr", "8f", 0, 0.4148, 0.1086], ["In", "4c", 0, 0.8391, 0.25], ["In", "8f", 0, 0.1267, 0.0335], ["Ga", "8f", 0, 0.2887, 0.6027]], "relaxed_in": "r²SCAN", "starting_structure": "a calculated one from the Materials Project"}, "values": {"sites": {"Sr1": {"Vzz_1e21_V_per_m2": -1.59, "asymmetry": 0.35, "isotope": "87Sr", "quadrupole_coupling_size_MHz": 11.7, "highest_NQR_line_MHz": 1.94}, "Sr2": {"Vzz_1e21_V_per_m2": 2.47, "asymmetry": 0.07, "isotope": "87Sr", "quadrupole_coupling_size_MHz": 18.2, "highest_NQR_line_MHz": 3.04}, "In1": {"Vzz_1e21_V_per_m2": 5.32, "asymmetry": 0.18, "isotope": "115In", "quadrupole_coupling_size_MHz": 99.3, "highest_NQR_line_MHz": 16.5}, "In2": {"Vzz_1e21_V_per_m2": 6.31, "asymmetry": 0.41, "isotope": "115In", "quadrupole_coupling_size_MHz": 118, "highest_NQR_line_MHz": 19.4}, "Ga": {"Vzz_1e21_V_per_m2": 1.11, "asymmetry": 0.07, "Vzz_axis": "at 78° to its shortest bond (to In)", "isotope": "69Ga", "quadrupole_coupling_size_MHz": 4.58, "highest_NQR_line_MHz": 2.29}}}, "ground_state": {"method": "r²SCAN", "program": "dft", "energy_above_hull_meV_per_atom": 28, "magnetic_order": "none"}, "notes_on_the_results": {"notes": ["At Ga, a coarser mesh of k-points changes the gradient by 8%.", "Among the atoms of Ga, Vzz lies along 2 different directions.", "By Löwdin's projections, Ga's p orbital along the axis of Vzz holds 0.74 electrons, and the two across it 0.77 each on average. These counts move charge from anions to cations, so they compare only between sites with like neighbours, and to about 0.03 electron. In our tests an imbalance of under 0.2 electron followed the gradient poorly.", "At Sr1, Sr2, In1 and In2, a coarser mesh of k-points may change the gradient by up to a quarter, or by 0.04 × 10²¹ V/m² where it is small."]}, "run_times": {"this_property": ["r²SCAN single point with electric field gradients, 2 runs (16 atoms): 16 s (216 k-points) and 18 s (480 k-points) on 16 vCPUs (AMD EPYC).", "r²SCAN single point (16 atoms, 216 k-points): 25 s on 16 vCPUs (AMD EPYC).", "Together these used 16 vCPU-minutes."]}}